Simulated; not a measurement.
{"formula": "Nb2CAs", "space_group": "P6_3/mmc", "property": "the optical frequencies, with the atoms that move in each", "method": {"name": "lattice dynamics at Γ, starting from the crystal as relaxed in rVV10", "program": "VASP 6.6.1", "run_in": "rVV10", "as_run": ["VASP calculated the vibrations at Γ from displacements in rVV10, for the relaxed crystal."], "in_general": "The harmonic frequencies at the zone centre of the primitive cell are calculated in the ground state's own method and magnetic order, for a metal or an insulator. They leave out the longitudinal shift, anharmonicity and the rest of the zone, so they can't show that a crystal is stable. Against 15 or more crystals' measurements, r²SCAN's and HSE06's highest frequency was typically 2 or 3% off, more if soft. Our DFT code gives the force constants, or VASP the forces on displaced atoms, from which our own scripts take them. The scripts impose the crystal's symmetry and the acoustic sum rule, and find the modes."}, "notes": ["VASP calculated the vibrations at Γ from displacements in rVV10, for the relaxed crystal."], "values": {"lowest_optical_vibration_at_Γ_in_cm⁻¹": 106, "highest_vibration_at_Γ_without_the_longitudinal_shift_in_cm⁻¹": 581}, "structure": {"cell": {"a": 3.368, "c": 12.067}, "sites": [["Nb", "4f", "1/3", "2/3", 0.5937], ["C", "2a", 0, 0, 0], ["As", "2c", "1/3", "2/3", 0.25]], "relaxed_in": "rVV10", "starting_structure": "a calculated one from the Materials Project"}, "notes_on_the_results": {"notes": ["Optical vibrations at Γ in cm⁻¹, each with the element that has the largest share of its kinetic energy: 106 (×2, 94% Nb), 127 (×2, 68% As), 144 (97% Nb), 184 (62% As), 186 (×2, 100% Nb), 192 (×2, 73% As), 224 (×2, 68% Nb), 244 (71% As), 269 (100% Nb), 272 (62% Nb), 506 (96% C), 508 (97% C), 572 (×2, 94% C), 581 (×2, 94% C).", "Each element's frequency in cm⁻¹, if one of its atoms moved in every primitive cell, all in step, with the other atoms held, as a root mean square over sites and directions: Nb 193, C 540 and As 184. That leaves out the forces between an atom and its own copies, the nearest 3.4 Å away, so an atom that moved alone could be far faster. The root mean square of all the frequencies at Γ, with the three acoustic ones as zero, is 316 cm⁻¹."]}, "run_times": {"this_calculation": ["VASP, rVV10 forces in one displaced cell for Γ phonons, 5 runs (8 atoms, 900 k-points): 4.2 to 8.0 min each on 16 vCPUs, summing to 34 min."]}}